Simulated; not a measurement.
{"formula": "MgIn2SnAs4", "space_group": "I-42m", "property": "point defect", "of": {"defect": "Zr on In's site"}, "method": {"name": "DD-RSH-CAM supercell at one k-point, with the atoms held where r²SCAN+rVV10 left them after a search in PBEsol, and corrected for its size", "program": "VASP 6.6.1, with our DFT code for the band gap and the permittivities, and pydefect 0.10.1 for the correction", "known_error": "Seventeen donors' levels were 0.19 eV from measured ones on average, but the six deeper than 0.1 eV were 0.4 off and the worst 1.7."}, "notes": ["Charges from +1 to −3 were calculated, in a supercell of 48 atoms whose images lie 11.3 Å apart. There, at one mean-value k-point, away from Γ, VASP relaxed 22 defect structures with PBEsol, and then, with r²SCAN+rVV10, the best at each charge that the defect held. A relaxation stops, often at its first step in the second functional, once it is predicted to gain under 4 meV more in the first or 8 meV in the second, and that gain is counted. One that runs out of steps may have up to 50 meV left. The size correction (after Kumagai and Oba) uses a static permittivity of 13.5 to 13.7 by axis.", "VASP then ran DD-RSH-CAM on two of the defect's structures and on the perfect cell, with the atoms held. Those are the states that were stable in r²SCAN or might become so, with any other spin that lay lowest in PBEsol but that neither of the two could hold, and the hybrid hasn't tested any other charge. The valence-band top is the perfect cell's highest level, moved by r²SCAN's step from its k-point to the true top, and the gap of 1.0 eV is DD-RSH-CAM's by our DFT code. These values leave out spin–orbit coupling, which narrows the ground state's gap by 0.10 eV. DD-RSH-CAM's share of exact exchange falls from 100% at short range to 9% at long range, which is the inverse of the crystal's electronic permittivity, and is half way between at 0.4 Å.", "Where Zr has a partly filled d or f shell, its levels are less sure, since its structures and spins come from semilocal functionals, and a hybrid too can misplace such a shell.", "Only the nearest neighbours are listed, so longer bonds may be left out.", "A shallow level's depth isn't the hybrid's own, since the model takes its mass and permittivity from the study in r²SCAN."], "caution": "The crystal's structure or ground state is in some doubt; see the notes after the results.", "values": {"host_band_gap_eV": 1.04, "stable_charges": [1, 0], "transition_levels": [{"charges": "+1/0", "above_valence_band_eV": 1.04, "below_conduction_band_eV": 0.0, "kind": "shallow donor"}]}, "structure": {"cell": {"a": 6.075, "c": 12.02}, "sites": [["Mg", "2a", 0, 0, 0], ["In", "4d", 0, 0.5, 0.25], ["Sn", "2b", 0, 0, 0.5], ["As", "8i", 0.2493, 0.2493, 0.1229]], "relaxed_in": "r²SCAN+rVV10", "starting_structure": "a calculated one, made by putting other elements into a structure from the Materials Project or the Crystallography Open Database and relaxing it with the learned potential PET-OMat"}, "ground_state": {"method": "r²SCAN+rVV10", "program": "our DFT code", "energy_above_hull_meV_per_atom": 0, "magnetic_order": "none"}, "notes_on_the_results": {"notes": ["As the Fermi level rises through the gap, the defect's charge goes from +1 to 0. (+1/0) is shallow: no deeper state of its electron was found, and a hydrogen-like model with a calculated band mass of 0.077 free-electron masses binds it by under 0.01 eV. No negative state was found to be stable in the gap.", "Counting from the valence-band top, the study from r²SCAN+rVV10's energies, in HSE06's gap of 0.9 eV, has (+1/0) shallow, under 0.01 eV from the conduction-band bottom by a hydrogen-like model.", "At a charge of +1, it has 4 As at 2.62 Å, where In had 4 As at 2.64 Å.", "The remaining notes are on the crystal's structure and ground state.", "At its size, the gap in r²SCAN+rVV10 is typically 20 to 40% too narrow, by our tests, and can be under half the real one."]}, "run_times": {"this_property": ["Our DFT code, r²SCAN DFPT permittivity and Born charges with their ground state (8 atoms, 200 k-points, further k-points of its own for the field's response): 39 s on 16 vCPUs (AMD EPYC).", "Our DFT code, RPA@r²SCAN dielectric matrix at one q-point with its ground state (8 atoms, 4 k-points, 925 empty bands, 150 eV screening cutoff): 19 s on 16 vCPUs (AMD EPYC).", "Our DFT code, DD-RSH-CAM single point (8 atoms, 75 k-points): 44 s on 16 vCPUs (AMD EPYC).", "Our DFT code, r²SCAN single point, 2 runs (8 atoms): 7 s (75 k-points) and 7 s (200 k-points) on 4 vCPUs.", "Our DFT code, r²SCAN single point with band energies, 3 runs (8 atoms): from 8 s (5×5×5 k-mesh, bands at 3 k-points) to 20 s (5×5×5 k-mesh, bands at 70 k-points) on 4 vCPUs, summing to 36 s.", "Our DFT code, HSE06 single point (8 atoms, 75 k-points): 20 s on 16 vCPUs (AMD EPYC).", "Our DFT code, r²SCAN DFPT Γ-point phonons, permittivity and Born charges with their ground state (8 atoms, 200 k-points, further k-points of its own for the field's response): 6 s on one H100 GPU.", "pydefect, finite-size charge corrections, 30 runs: 2 to 3 s each on 4 vCPUs (AMD EPYC), summing to 69 s.", "Its runs, timed or not, include those on the perfect crystal, and the semilocal search for the defect's structures."]}}